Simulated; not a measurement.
{"formula": "Ti2CoCu", "space_group": "Fm-3m", "property": "plasma frequency and Fermi velocity", "method": {"name": "r²SCAN", "program": "The DFT code and BoltzTraP2 26.3.1", "known_error": "In our tests on 28 metals, its plasma frequencies missed the measured ones by 13% in the median and were mostly too high, most of all in the magnets Fe and FeSn, at 1.7 and 2.6 times the measured."}, "notes": ["BoltzTraP2 interpolated the bands from 2024 irreducible k-points. The sums over the Fermi surface are at 300 K, without spin–orbit coupling. The plasma frequency is Drude's, unscreened. All electrons are taken to have one mean free path λ, which isn't calculated. Correlations that make electrons heavier are left out.", "These are the figures of the magnetic order that is given, and can change much with that order.", "The remaining notes are on the crystal's structure and ground state.", "r²SCAN puts the magnetic metals Cr, Fe and Co too low in energy beside many of their compounds, so one that has been made can seem unstable, most of all where that element is among its competing phases.", "r²SCAN can give a metal moments that are too large, or that the real one lacks, and can choose the wrong order."], "values": {"plasma_frequency_eV": 3.89, "rms_fermi_velocity_1e5_m_per_s": 4.34, "resistivity_times_mean_free_path_1e-16_ohm_m2": 15.0, "spin_polarisation_of_current_percent": 83}, "structure": {"cell": {"a": 6.059}, "sites": [["Ti", "8c", 0.25, 0.25, 0.25], ["Co", "4a", 0, 0, 0], ["Cu", "4b", 0.5, 0.5, 0.5]], "relaxed_in": "r²SCAN", "starting_structure": "a calculated one from the Alexandria database"}, "ground_state": {"method": "r²SCAN", "program": "dft", "energy_above_hull_meV_per_atom": 60, "magnetic_order": "ferrimagnetic"}, "notes_on_the_results": {"notes": ["The mean plasma frequency is 3.71 eV for the spin of the positive moments and 1.14 eV for the spin of the negative moments, which add in squares. In these sums the two spins have 0.33 and 0.10 states per eV and atom, with root-mean-square velocities of 4.75 and 2.61 × 10⁵ m/s. With one relaxation time, the current's spin polarisation is 83%, in favour of the spin of the positive moments."]}, "run_times": {"this_property": ["r²SCAN single point with band energies, 7 runs (4 atoms, 16×16×16 k-mesh, spin-polarised): from 25 s (bands at 328 k-points) to 53 s (bands at 320 k-points) on 4 vCPUs (Intel Xeon), summing to 3.8 min.", "r²SCAN single point with band energies, 3 runs (4 atoms, 16×16×16 k-mesh, spin-polarised): from 13 s to 16 s (both of those: bands at 1,012 k-points) on 16 vCPUs (Intel Xeon), summing to 45 s.", "BoltzTraP2, band interpolation and Boltzmann transport, 5 runs (4 atoms, 8 bands): from 6 s (56 irreducible k-points) to 51 s (2,024 irreducible k-points) on 4 vCPUs (AMD EPYC), summing to 83 s.", "Together these used 33 vCPU-minutes."]}}